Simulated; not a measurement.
{"formula": "Pb2O3", "space_group": "P2_1/c", "property": "doping limits", "method": {"name": "r²SCAN supercells of the charged native defects, at one k-point, corrected for their size, and set against HSE06's band edges", "program": "VASP 6.6.1, with our DFT code for the band edges and the permittivity, and pydefect 0.10.1 for the correction", "known_error": "Where two crystals' limits differed by 0.75 eV or more, the one with the lower value had reached the higher measured carrier density in 26 of 26 p-type pairs, mostly against three oxides, and 36 of 47 n-type ones, and in wide gaps the limits can be too hopeful by 0.7 eV or more."}, "notes": ["The limits are from vacancies of Pb and O; interstitial Pb and O; the antisites Pb on O and O on Pb. Net charges are in brackets, with any spin. The elements' usual charges are no guide here, so each is taken with its electrons paired at growing charges of both signs, up to one that is too great for it, and beyond 4 only as far as its ions' full charges lead. Unpaired electrons are tried where one of those states has a level for them. A listed state needn't be the defect's stable one anywhere in the gap, and at a high charge may include carriers that the host traps beside it. A defect that rebuilds its bonds in a way that wasn't calculated may cost less, which would make a limit too hopeful. The supercell has 60 atoms, and its images lie 9.5 Å apart. There, at one mean-value k-point, away from Γ, VASP relaxed 134 defect structures with PBEsol, and then, with r²SCAN, each defect's best at each charge that it held. A relaxation stops, often at its first step in the second functional, once it is predicted to gain under 4 meV more in the first or 8 meV in the second, and that gain is counted. One that runs out of steps may have up to 50 meV left. The size correction (after Kumagai and Oba) uses a static permittivity of 21 to 34 by axis.", "A limit is the Fermi level at which the first of these native defects costs nothing, and says nothing of whether a dopant dissolves or is shallow.", "The remaining notes are on the crystal's structure and ground state.", "The gap in r²SCAN is typically 20 to 30% too narrow, by our tests."], "caution": "The crystal's structure or ground state is in some doubt; see the notes after the results.", "structure": {"cell": {"a": 7.601, "b": 5.673, "c": 7.879, "beta": 113.02}, "sites": [["Pb", "4e", 0.0871, 0.2457, 0.1165], ["Pb", "4e", 0.3876, 0.7423, 0.8499], ["O", "4e", 0.0629, 0.0697, 0.3584], ["O", "4e", 0.1907, 0.5899, 0.551], ["O", "4e", 0.3677, 0.1272, 0.7621]], "relaxed_in": "r²SCAN", "starting_structure": "a calculated one from the Materials Project"}, "values": {"host_band_gap_eV": 2.0, "p_type_limit_above_valence_band_eV": null, "n_type_limit_below_conduction_band_eV": 0.36, "growth_for_these_limits": "the only one that competing phases leave"}, "ground_state": {"method": "r²SCAN", "program": "our DFT code", "energy_above_hull_meV_per_atom": 9, "magnetic_order": "none"}, "notes_on_the_results": {"notes": ["Aligned by the mean electrostatic potential, HSE06's valence-band top lies 0.42 eV below r²SCAN's, and its conduction-band bottom 0.18 eV above r²SCAN's, whose gap is 1.40 eV with the supercell's settings. These values leave out spin–orbit coupling, which narrows the ground state's gap by 0.02 eV. The chemical potentials are bounded by the crystal's competing phases, calculated in our DFT code with r²SCAN at 0 K, and by O₂ at 1000 K and 1 bar, with free energies from CODATA and the NIST-JANAF tables. Any lower form of its own formula is ignored. These energies put the crystal 9 meV per atom above its competing phases of other formulas, which is within the functional's error, so it is taken as level with them, which narrows the chemical potentials' range or fixes them.", "p-type limit: not settled, since the whole cell rearranged around the Pb vacancy (4+) and one form of Pb on O (6+), which might pin first. The structures that did settle put it at 0.29 eV or more, counted from the valence-band top into the gap. With the Fermi level at that value, the O vacancy (2+) and interstitial O (2+) cost nothing. This is with chemical potentials, counted from the elements at 0 K, of −2.38 eV for Pb and −0.26 eV for O, in equilibrium with solid PbO₂ from the Materials Project and solid Pb₃O₄ from the Materials Project. By these energies the crystal can't form from O₂ at 1000 K and 1 bar (−1.10 eV for O).", "In that growth, with the Fermi level at the valence-band top, the formation energies, in the order in which the donors would pin it, are −0.58 eV for the O vacancy (2+), −0.57 eV for interstitial O (2+), −0.82 eV for interstitial O (4+), −0.39 eV for interstitial O (3+, spin 1/2), −0.31 eV for Pb on O (4+), 0.01 eV for interstitial Pb (4+), 0.14 eV for Pb on O (6+), 0.94 eV for Pb on O (5+, spin 1/2), 0.58 eV for Pb on O (3+, spin 1/2), 0.90 eV for O on Pb (4+), 0.82 eV for interstitial Pb (3+, spin 1/2), 0.61 eV for the Pb vacancy (2+), 1.26 eV for O on Pb (3+, spin 1/2), 0.58 eV for interstitial O (+, spin 1/2), 1.44 eV for interstitial Pb (2+), 0.73 eV for the O vacancy (+, spin 1/2), 1.51 eV for Pb on O (2+), 1.80 eV for O on Pb (2+) and 2.81 eV for O on Pb (+, spin 1/2). Where a defect costs more at a greater charge, by these energies it never takes that charge with the Fermi level in the gap. Around the O vacancy (2+), its 3 nearest Pb (at first 2.19 to 2.40 Å away) move about 0.2 Å outwards.", "n-type limit: 0.36 eV, counted from the conduction-band bottom into the gap. With the Fermi level there, the Pb vacancy (2−) costs nothing. This is in the same growth.", "In that growth, with the Fermi level at the conduction-band bottom, the formation energies, in the order in which the acceptors would pin it, are −0.72 eV for the Pb vacancy (2−), −0.67 eV for the Pb vacancy (4−), −0.16 eV for O on Pb (6−), −0.01 eV for O on Pb (4−), 0.01 eV for interstitial O (4−), 0.06 eV for O on Pb (5−, spin 1/2), 0.10 eV for interstitial O (2−), 0.42 eV for the O vacancy (4−), 0.44 eV for O on Pb (3−, spin 1/2), 0.89 eV for the O vacancy (3−, spin 1/2), 0.71 eV for O on Pb (2−), 0.81 eV for the O vacancy (2−), 0.88 eV for interstitial O (−, spin 1/2), 0.99 eV for the Pb vacancy (−, spin 1/2), 1.26 eV for O on Pb (−, spin 1/2), 1.29 eV for the O vacancy (−, spin 1/2), 4.39 eV for interstitial Pb (2−), 4.39 eV for Pb on O (2−), 4.99 eV for interstitial Pb (−, spin 1/2) and 5.16 eV for Pb on O (−, spin 1/2). Where a defect costs more at a greater charge, by these energies it never takes that charge with the Fermi level in the gap. For a lower form of interstitial Pb (2−), interstitial Pb (4−), a lower form of Pb on O (2−) and Pb on O (4−) there is only a rough estimate from PBEsol, by which each would pin the Fermi level later. Around the Pb vacancy (2−), its 4 nearest O (at first 2.28 to 2.74 Å away) move by up to 0.5 Å outwards.", "The Pb vacancy (+), the O vacancy (4+) and the O vacancy (3+) are left out, since each doesn't hold that charge here, and takes electrons from the valence band or from distant atoms. The Pb vacancy (3−) and interstitial O (3−) are left out, since each doesn't hold that charge here, and gives electrons to the conduction band or to distant atoms. Whether a defect holds a charge was tested only in PBEsol or r²SCAN, so a state that is left out might be held with the Fermi level between r²SCAN's band edge and HSE06's. A hole or an electron in a wide orbital that is made of a band's own states is taken to move with that band's edge from r²SCAN to HSE06. The formation energies above include that change, which is 0.42 eV for Pb on O (5+, spin 1/2), 0.42 eV for O on Pb (+, spin 1/2), 0.42 eV for O on Pb (3+, spin 1/2), 0.42 eV for the Pb vacancy (−, spin 1/2) and 0.18 eV for interstitial Pb (−, spin 1/2).", "The remaining notes are on the crystal's structure and ground state.", "Learned potentials relaxed some other structures of this formula and put them higher, and DFT didn't calculate them, so one may still be lower."]}, "run_times": {"this_property": ["Our DFT code, r²SCAN single point (20 atoms, 36 k-points): 13 s on 4 vCPUs (AMD EPYC).", "Our DFT code, HSE06 single point with band energies (20 atoms, 75 k-points, bands at 2 k-points): 4.9 min on 16 vCPUs (AMD EPYC).", "Our DFT code, r²SCAN single point with band energies (20 atoms, 75 k-points, bands at 4 k-points): 28 s on 4 vCPUs (AMD EPYC).", "Our DFT code, r²SCAN DFPT Γ-point phonons, permittivity and Born charges with their ground state (20 atoms, 60 k-points, further k-points of its own for the field's response): 88 s on 16 vCPUs (AMD EPYC).", "pydefect, finite-size charge corrections, 173 runs: 2 to 4 s each on 4 vCPUs, summing to 7.5 min.", "Its runs, timed or not, include those on the perfect crystal, and any on an element, but not those behind its hull of competing phases."]}}